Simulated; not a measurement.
{"formula": "Fe2N", "space_group": "P-1", "property": "magnetic ground state among collinear orders", "method": {"name": "r²SCAN", "program": "dft", "known_error": "On metals of V to Ni other than oxides and halides in our tests, it told rightly whether a magnet has a net moment or is an antiferromagnet in 82 of 96, made strong magnets' net moments 14% too large on average, and gave moments to 13 of 22 that have no magnetic order. Its competing phases and elements may have used one too. Put on one zero, their energies agreed within 0.13 meV per atom in nine of ten, but about one magnetic run in fifty ended in another state."}, "notes": ["The moments are spins alone, and a site's is that within a sphere whose radius is about 0.4 of its atom's shortest bond.", "A label such as Fe4 counts that element's sites, in the structure's order.", "Moments that are too large can reverse the polarisation's sign, as they do in iron.", "In our tests r²SCAN made most magnetic metals' net moments too large, a few by over half. A weak moment can be several times too large, and even a large one may not be real."], "caution": "Some of these results are doubtful; see the notes after them.", "values": {"magnetic_order": "ferrimagnetic", "kind_of_order_is_decided_in_this_method": true, "net_moment_μB_per_formula_unit": 3.14, "magnetisation_T": 1.19, "site_moments_μB": {"Fe4": 2.8, "Fe2": 2.74, "Fe1": 2.9, "Fe3": -2.42, "N1": 0.03, "N2": 0.1}, "spin_polarisation_at_fermi_level_percent": -33, "list_of_orders": [{"order": "spins opposed in none of the Fe–Fe pairs at 2.62 Å, all at 2.66 Å, 6/7 at 2.80 Å, all at 2.84 Å, none of the bridged Fe–Fe pairs at 3.93 Å and all of the Fe–Fe pairs at 4.04 Å", "energy_meV_per_magnetic_atom": -30}, {"order": "the ground state's order (spins opposed in none of the Fe–Fe pairs at 2.62 Å, half at 2.66 Å, 3/7 at 2.80 Å, half at 2.84 Å, half of the bridged Fe–Fe pairs at 3.93 Å and half of the Fe–Fe pairs at 4.04 Å)", "energy_meV_per_magnetic_atom": -27}, {"order": "spins opposed in none of the Fe–Fe pairs at 2.62 Å, half at 2.66 Å, 5/7 at 2.80 Å, half at 2.84 Å, half of the bridged Fe–Fe pairs at 3.93 Å and half of the Fe–Fe pairs at 4.04 Å", "energy_meV_per_magnetic_atom": -23}, {"order": "parallel spins", "energy_meV_per_magnetic_atom": 0}, {"order": "spins opposed in none of the Fe–Fe pairs at 2.62 Å, all at 2.66 Å, 2/7 at 2.80 Å, all at 2.84 Å, all of the bridged Fe–Fe pairs at 3.93 Å and all of the Fe–Fe pairs at 4.04 Å", "energy_meV_per_magnetic_atom": 4.2}]}, "measured": ["Measured on Fe2N (ζ, Pbcn): saturation moment per atom 0.033 μB.", "Measured on Fe2N (ζ, Pbcn): saturation moment per atom 0.033 μB (0 K)."], "structure": {"cell": {"a": 4.421, "b": 4.931, "c": 5.632, "alpha": 87.57, "beta": 89.12, "gamma": 89.86}, "sites": [["Fe", "2i", 0.2328, 0.0753, 0.1154], ["Fe", "2i", 0.239, 0.612, 0.8837], ["Fe", "2i", 0.2585, 0.5782, 0.3836], ["Fe", "2i", 0.2645, 0.073, 0.6258], ["N", "2i", 0.0036, 0.2587, 0.3777], ["N", "2i", 0.4965, 0.7352, 0.1419]], "relaxed_in": "r²SCAN", "starting_structure": "a calculated one from the Materials Project"}, "ground_state": {"method": "r²SCAN", "program": "dft", "energy_above_hull_meV_per_atom": 88}, "notes_on_the_results": {"notes": ["By their coarse meshes of k-points, the list's energies can be several meV off.", "The polarisation is averaged over about 0.1 eV, and is negative since it favours the minority spin.", "The crystal's relaxation began in space group Pbcn with 12 atoms in the primitive cell, and didn't keep that symmetry.", "Spins are parallel out to 2.70 Å, and opposed in all of the Fe3–Fe4 pairs at 2.72 Å and in none of the Fe1–Fe4 pairs at 2.76 Å. The pairs that N bridges at over 140° are Fe–N–Fe at 3.92 Å (169 to 177°), 1/3 opposed; Fe–N–Fe at 3.97 Å (174 to 179°), all opposed; and Fe–N–Fe at 4.11 Å (172°), all parallel.", "This is the lowest state found from 49 collinear starts. The list's distances and energies, per Fe, are from rougher runs with fewer k-points, on one structure from earlier in the search, far from the final one. With the two compared states relaxed and with the full k-points, this state lies 46 meV per Fe below parallel spins. The order that is lowest in the list ends 29 meV per Fe above this one. The list leaves out further states, from −18.8 up."]}}